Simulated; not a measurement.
{"formula": "Ca2Pd6As3", "space_group": "P-62m", "property": "relaxed structure and formation energy", "method": {"name": "r²SCAN", "program": "dft", "known_error": "On compounds other than oxides and halides in our tests, it missed measured formation enthalpies by 0.06 eV per atom and volumes by 1.6% on average. Its competing phases and elements may have used any of our builds. Put on one zero, their energies agreed within 0.13 meV per atom in nine of ten, but about one magnetic run in fifty ended in another state."}, "notes": ["A learned potential took the relaxation's first steps, and DFT finished it. No distortion of lower symmetry was looked for, except any that an order of spins or orbitals brings, so the crystal may be unstable against one.", "The hull is built from a list of measured and predicted phases of these elements, in the same method. Most of those were relaxed by a learned potential and then loosely by DFT, which in a few left the potential's cell as it was.", "In our tests the cohesive energies of 22 transition metals missed by 0.4 eV per atom on average, and a compound carries its elements' errors in proportion.", "The states at the Fermi level are averaged over about 0.1 eV.", "A label such as Pd1 counts that element's sites, in the structure's order.", "The formation energy is relative to fcc Ca, fcc Pd (ferromagnetic in r²SCAN, unlike the real metal; the moments lower that metal by about 10 meV per Pd atom) and black As (not its usual form).", "Our list of phases has no other structure of this formula, so none was compared."], "values": {"formation_energy_eV_per_atom": -0.766, "energy_above_hull_meV_per_atom": 0, "cohesive_energy_eV_per_atom": 4.16, "band_gap_eV": 0.0, "states_at_fermi_level_per_eV_per_atom": 0.24, "unenhanced_sommerfeld_coefficient_mJ_per_K2_per_mol_of_atoms": 0.56, "density_g_per_cm3": 7.7, "volume_Å3_per_atom": 18.5, "magnetic_order": "none", "dimensions_of_bonding": 3, "is_polar": false, "nearest_neighbours_Å": {"Pd–As": 2.46, "Ca–Pd": 2.99}, "neighbours": {"Ca": "9 Pd (3 at 2.99 and 6 at 3.40 Å) and 6 As at 3.18 Å [CaAs₆ trigonal prism]", "Pd1": "2 As at 2.47 Å (123° apart), 6 Pd (2 at 2.72 and 4 at 2.90 Å) and 2 Ca at 2.99 Å", "Pd2": "3 As (1 at 2.46 and 2 at 2.50 Å), 4 Pd at 2.90 Å and 4 Ca at 3.40 Å", "As": "5 Pd (1 at 2.46, 2 at 2.47 and 2 at 2.50 Å) and 4 Ca at 3.18 Å"}, "lowest_mixture_of_other_formulas": [{"formula": "CaPd4As2", "space_group": "P4_2/mnm", "share_of_atoms": 0.636, "formation_energy_eV_per_atom": -0.704, "structure_is_from": "Alexandria"}, {"formula": "CaPd2As", "space_group": "Pnma", "share_of_atoms": 0.364, "formation_energy_eV_per_atom": -0.866, "structure_is_from": "Alexandria"}], "energy_above_that_mixture_meV_per_atom": -4}, "structure": {"cell": {"a": 7.352, "c": 4.347}, "sites": [["Ca", "2c", "1/3", "2/3", 0], ["Pd", "3f", 0.2136, 0, 0], ["Pd", "3g", 0.7077, 0, 0.5], ["As", "3g", 0.373, 0, 0.5]], "relaxed_in": "r²SCAN", "before_relaxation": {"source": "a calculated one from the Open Quantum Materials Database", "space_group": "P-62m", "cell": {"a": 7.393, "c": 4.371}, "sites": [["Ca", "2c", "1/3", "2/3", 0], ["Pd", "3f", 0.2145, 0, 0], ["Pd", "3g", 0.707, 0, 0.5], ["As", "3g", 0.3731, 0, 0.5]]}}, "notes_on_the_results": {"notes": ["Through its 6 As, Ca shares faces with 2 Ca, edges with 3 Ca and 9 Pd, and corners with 6 Ca (Ca–As–Ca 146°) and 12 Pd. Through its 2 As, Pd1 shares edges with 2 Ca, and corners with 4 Ca and 8 Pd (Pd–As–Pd 72 to 123°). Through its 3 As, Pd2 shares edges with 4 Ca, and corners with 4 Ca and 12 Pd (Pd–As–Pd 72 to 132°).", "The relaxed crystal is itself among the listed phases, one from OQMD.", "No lower state came from starting with parallel spins."]}, "run_times": {"relaxation_and_ground_state": ["The learned potential PET-MAD, first guess at the structure, which DFT may not use (11 atoms): 11 s on 4 vCPUs (Intel Xeon).", "r²SCAN single point, 5 runs (11 atoms): from 10 s (200 k-points, light settings) to 30 s (200 k-points, spin-polarised, light settings) on 4 vCPUs (Intel Xeon), summing to 1.7 min.", "r²SCAN relaxation (11 atoms, 225 k-points, 5 steps): 55 s on 4 vCPUs (Intel Xeon Platinum 8124M).", "r²SCAN single point with band energies (11 atoms, 243 k-points, bands at 116 k-points): 35 s on 4 vCPUs (AMD EPYC 9R45).", "Together these used 13 vCPU-minutes."]}}